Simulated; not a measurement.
{"formula": "EuO", "space_group": "Fm-3m", "property": "relaxed structure and ground state", "method": {"name": "LDA", "program": "dft", "in_general": "The crystal is relaxed with density functional theory in a plane-wave PAW code, using LDA, the local density approximation, with spin. DFT starts from a learned potential's guess (PET-MAD or PET-OMat) where that lies near the starting structure, and from the starting structure too where the guess goes far. A few collinear magnetic orders are tried wherever a moment survives, and the relaxation keeps the starting symmetry unless such an order lowers it. All this is at 0 K, for perfectly ordered crystals, without zero-point energy, spin–orbit coupling, a Hubbard U or long-range dispersion forces.", "caveats": ["The ground state's runs didn't search the filling of the open d or f shell, so a state of lower energy, perhaps with a gap, may have been missed.", "Its PAW files were made for PBE, and in tests two programs' LDA formation energies typically differed by 0.01 eV per atom, and by 0.02 in oxides."]}, "notes": ["Eu's 4f electrons are in the valence. Functionals often place such levels poorly, and we haven't tested LDA on them."], "caution": "Some of these results are doubtful; see the notes after them.", "values": {"volume_Å3_per_atom": 14.74, "density_g_per_cm3": 9.46, "formation_energy_eV_per_atom": -3.211, "band_gap_eV": 0.0, "magnetic_order": "ferromagnetic", "net_spin_moment_μB_per_formula_unit": 6.83, "largest_atomic_spin_moment_μB": 6.46}, "structure": {"cell": {"a": 4.904}, "sites": [["Eu", "4a", 0, 0, 0], ["O", "4b", 0.5, 0.5, 0.5]], "relaxed_in": "LDA", "starting_structure": "a measured one from the Crystallography Open Database", "before_relaxation": {"space_group": "Fm-3m", "cell": {"a": 5.144}, "sites": [["Eu", "4a", 0, 0, 0], ["O", "4b", 0.5, 0.5, 0.5]]}}, "measured": ["Measured at an unlisted temperature: a = 5.144 Å (Wyckoff, Crystal Structures, volume 1, 1963; COD 9008633). The relaxed volume is 13.3% smaller."], "notes_on_the_results": {"notes": ["Relaxed EuO: space group Fm-3m, 2 atoms in the primitive cell, 14.74 Å³ per atom, 9.46 g/cm³", "Neighbours: Eu has 6 O at 2.45 Å [EuO₆ octahedron]. O has 6 Eu at 2.45 Å. The shortest Eu–Eu distance is 3.47 Å.", "Formation energy: −3.211 eV per atom, from bcc Eu (space group Im-3m, antiferromagnetic in LDA) and O₂ molecules.", "Magnetism: undecided, since the lowest states are too close to rank with confidence. One has opposed spins and no net moment, and the results here are for another, which is ferromagnetic, with a net moment of 6.83 μB per formula unit (μ₀M = 2.702 T). The pairs that O bridges at over 140° are Eu–O–Eu at 4.90 Å (180°). The moments within atomic spheres, whose radii are about 0.4 of each atom's shortest bond and so grow with it, are Eu 6.46, O −0.06 μB.", "This is the lowest state found from six collinear starts. On the structure relaxed from parallel spins, rougher runs with fewer k-points give the states these energies in meV per Eu, by the share of Eu–Eu pairs that are opposed: 1/3 at 3.47 Å and 1/3 at 4.90 Å, −0.6; parallel, 0; 2/3 at 3.47 Å and none at 4.90 Å, +9.6; half at 3.47 Å and 2/3 at 4.90 Å, +18.8; half at 3.47 Å and all at 4.90 Å, +25. With each relaxed and with the full k-points, the best other state lies 0.1 meV per Eu higher. The best other state turns over less often than the simplest orders do, as with two layers up and two down, or unevenly, as with one spin in four. The lowest of those simplest orders lies at +9.5 meV per Eu with the full k-points. The list leaves out further states, from +24 up.", "Band gap (LDA): none, so it is a metal. The density of states at the Fermi level, averaged over about 0.1 eV, is 0.84 per eV per atom. Its spin polarisation is 82%, in favour of the majority spin."]}, "run_times": {"this_calculation": ["LDA single point, 8 runs (spin-polarised): from 1 s (2 atoms, 864 k-points, light settings) to 11 s (8 atoms, 216 k-points, light settings) on 4 vCPUs (Intel Xeon), summing to 33 s.", "LDA single point (8 atoms, 2,048 k-points, spin-polarised): 10 s on 16 vCPUs (Intel Xeon).", "LDA relaxation, 5 runs (spin-polarised): from 11 s (2 atoms, 14×14×14 k-mesh, 5 steps) to 80 s (4 atoms, 640 k-points, 4 steps) on 4 vCPUs (Intel Xeon), summing to 3.5 min.", "LDA relaxation (4 atoms, 4,096 k-points, spin-polarised, 4 steps): 85 s on 16 vCPUs (Intel Xeon).", "LDA single point with band energies (2 atoms, 8,192 k-points, bands at 232 k-points, spin-polarised): 28 s on 4 vCPUs (Intel Xeon).", "Together these used 43 vCPU-minutes."]}}